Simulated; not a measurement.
{"formula": "Cu6TiGeSe8", "space_group": "F-43m", "property": "orbital make-up of the electronic states", "method": {"name": "r²SCAN, with Löwdin's projections of the states", "program": "our DFT code", "known_error": "In our tests on 61 crystals, our DFT code and VASP agreed within 0.05 eV on a centre and 1 point on a share nine times in ten, but another choice of orbitals often changes a share by 10 to 60% of itself, and typically moves a centre by 0.1 eV, or by 0.3 for an early metal's d and 0.7 for a metal's p."}, "notes": ["Our DFT code projects the states on free atoms' orbitals, made orthogonal by Löwdin's method, and our own script averages over energy, so counts and shares are approximate.", "A shell's centre is the mean energy of the middle 80% of its filled states, over all its element's atoms, and its marks are the means around their 10% and 90% points. Its count includes its share of the bonds, so a formally empty shell has one too.", "Energies are from the Fermi level, and states are counted down to −12 eV, or −17 for Ti 3d, Ge 4s, Ge 4p and Se 4p. A shell may have gaps between its marks, so its centre is a mean and needn't be a level. Weight in a distant band can pull a mark far out, and the centre too.", "Densities of states are of both spins, and are converged to about 5%, except beside narrow peaks and in dips. Those at the Fermi level are averaged over about 0.1 eV, so beside a steep edge they take in its tail.", "The rest of the states lies in shells that aren't named, such as most elements' outer s, or in no orbital, as between the atoms. Most metals' empty p shells aren't projected on, so their neighbours' counts and shares take in part of that weight.", "These states are calculated without spin–orbit coupling, which would split Se 4p."], "caution": "The crystal's structure or ground state is in some doubt; see the notes after the results.", "values": {"filled_shells": {"Cu 3d": {"electrons_per_atom": 9.7, "centre_eV": -2.19, "lower_mark_eV": -3.7, "upper_mark_eV": -0.9}, "Ti 3d": {"electrons_per_atom": 2.6, "centre_eV": -2.23, "lower_mark_eV": -6.1, "upper_mark_eV": -0.5}, "Ge 4s": {"electrons_per_atom": 1.4, "centre_eV": -9.66, "lower_mark_eV": -14.6, "upper_mark_eV": -5.0}, "Ge 4p": {"electrons_per_atom": 2.2, "centre_eV": null, "lower_mark_eV": null, "upper_mark_eV": -1.6}, "Se 4p": {"electrons_per_atom": 4.7, "centre_eV": -3.4, "lower_mark_eV": -5.2, "upper_mark_eV": -0.7}}, "states_at_the_fermi_level_per_eV_per_atom": 0.84, "mean_states_per_eV_per_atom_in_ranges_from_the_fermi_level": {"−1.5 to 0 eV": 0.99, "−0.3 to 0 eV": 0.8, "0 to 0.3 eV": 0.4, "0 to 1.5 eV": 0.23}, "shares_at_the_fermi_level_percent": {"Se 4p": 53, "Cu 3d": 39, "Ti 3d": 5, "the rest": 3}, "states_at_the_fermi_level_per_eV_per_atom_of_its_element": {"Cu 3d": 0.87, "Ti 3d": 0.66, "Ge 4s": 0.01, "Ge 4p": 0.032, "Se 4p": 0.9}}, "structure": {"cell": {"a": 11.082}, "sites": [["Cu", "24f", 0.2499, 0, 0], ["Ti", "4c", 0.25, 0.25, 0.25], ["Ge", "4d", 0.75, 0.75, 0.75], ["Se", "16e", 0.1242, 0.1242, 0.1242], ["Se", "16e", 0.6237, 0.6237, 0.6237]], "relaxed_in": "r²SCAN", "starting_structure": "a calculated one, made by putting other elements into a structure from the Materials Project or the Crystallography Open Database and relaxing it with the learned potential PET-OMat"}, "ground_state": {"method": "r²SCAN", "program": "our DFT code", "energy_above_hull_meV_per_atom": 49, "magnetic_order": "none", "kind_of_order_is_decided_in_this_method": false}, "notes_on_the_results": {"notes": ["Part of Ge 4p lies far down, among the s bands, which pull its lower mark down to −13.7 eV, and can pull its centre too, which comes out at −5.77 eV, so neither is given as a value.", "Within 1.5 eV of the Fermi level the density of states, per eV and atom and averaged over about 0.1 eV, is highest (1.53) at the lower end of that range. Unaveraged, it is under 0.002, as in a gap or a very light band, from about +0.22 to +0.52 eV.", "The remaining notes are on the crystal's structure and ground state.", "The magnetic order is undecided, since the lowest states are too close to rank with confidence."]}, "run_times": {"this_property": ["Our DFT code, r²SCAN single point with density of states (16 atoms, 6×6×6 k-mesh, 11×11×11 k-mesh for the density of states): 30 s on 16 vCPUs (AMD EPYC)."]}}